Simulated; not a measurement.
{"formula": "ZrFeAl5", "space_group": "P4/mmm", "property": "magnetocrystalline anisotropy and orbital moments", "method": {"name": "r²SCAN with spin–orbit coupling, in the projected form, by second variation, summed by tetrahedra", "program": "dft", "known_error": "On 20 ferromagnetic metals in our tests, given their measured structures and orders, it had the measured easy direction for 16 and the anisotropy constant within a factor of two for 10, but another order can reverse its sign. r²SCAN has no unique form for spins that can tilt. On 60 random magnets with small cells, in the DFT code but with smearing, older PAW data and coarser k-meshes, the spin–orbit part in its multicollinear form, which we trust less, differed from the projected form's by a median of 21%, and had the other sign for 6. In the projected form, second variation came within 10% of self-consistent runs for 56 of the 58 of those that had both."}, "notes": ["In the calculated order, spins are opposed in all of the Fe–Fe pairs at 4.10 Å and in none at 5.80 Å. The real crystal's pattern can be another.", "The anisotropy is for 0 K, and includes the dipolar energy. We haven't tested the orbital moments against measurements.", "The remaining notes are on the crystal's structure and ground state.", "r²SCAN puts the magnetic metals Cr, Fe and Co too low in energy beside many of their compounds, so one that has been made can seem unstable, most of all where that element is among its competing phases.", "r²SCAN can give a metal moments that are too large, or that the real one lacks, and can choose the wrong order."], "values": {"anisotropy_constant_MJ_per_m3": -0.2, "anisotropy_energy_meV_per_magnetic_atom": -0.14, "easy_plane_at_right_angles_to": "c", "direction_is_clear_of_the_k_point_error": true, "orbital_moments_μB": {"spins along c": {"Fe": 0.037}, "spins along a": {"Fe": 0.047}}}, "structure": {"cell": {"a": 4.101, "c": 6.743}, "sites": [["Zr", "1a", 0, 0, 0], ["Fe", "1b", 0, 0, 0.5], ["Al", "1c", 0.5, 0.5, 0], ["Al", "4i", 0, 0.5, 0.3072]], "relaxed_in": "r²SCAN", "starting_structure": "a calculated one from the Open Quantum Materials Database"}, "ground_state": {"method": "r²SCAN", "program": "dft", "energy_above_hull_meV_per_atom": 21, "magnetic_order": "antiferromagnetic"}, "notes_on_the_results": {"notes": ["Spin–orbit coupling is added to the collinear state by second variation. In r²SCAN the spin moments within atomic spheres are Fe ±1.33 μB.", "The spins lie in the plane at right angles to c. Along c they cost 0.143 meV per magnetic atom more, so K = −0.202 MJ/m³, to within about 0.011 from the k-points and how they are summed.", "In meV per magnetic atom, the energy along a less that along c is made of −0.134 from spin–orbit coupling in second variation with smearing, −0.012 from removing the smearing and +0.003 from the dipolar fields between the atoms (without a sample's shape). Half the change in each element's spin–orbit energy is Zr −0.030, Fe −0.093, Al −0.009. That splits what two elements cause together equally between them, and would add up to the first part if second order were exact.", "Orbital moments are means over a site's atoms, projected on orthogonalised (Löwdin) atomic orbitals, in second variation, and positive where parallel to the atom's spin.", "The dipolar part is summed over the spin density of the run without spin–orbit coupling. It leaves out each atom's field on itself, taking an atom to be all the points that lie nearest to it. With touching spheres as the atoms, it would be +0.004 meV per magnetic atom, in place of +0.003.", "In its projected form, r²SCAN sees the spin density only along the direction that is being tested, so a tilt of the spins away from that direction has no exchange field.", "The finest k-mesh has 1,944 points. The directions' energies are summed on it by tetrahedra, which have no smearing but converge more slowly with the k-mesh. The density, the spin and orbital moments and the elements' shares have a Gaussian smearing of 0.1 eV. The PAW data and the cutoff, of 561 eV, are the defaults of the DFT code."]}, "run_times": {"this_property": ["r²SCAN single point (14 atoms, 243 k-points, spin-polarised): 23 s on 4 vCPUs (Intel Xeon).", "NumPy and SciPy, dipolar sum over the spin density: 9 s on 4 vCPUs (Intel Xeon).", "r²SCAN single point with force-theorem magnetic anisotropy, continued from the converged state (14 atoms, 243 k-points, 1,944-point k-mesh for the non-self-consistent bands, spin-polarised): 3.1 min on 4 vCPUs (Intel Xeon).", "Together these used 15 vCPU-minutes."]}}